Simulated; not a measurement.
{"formula": "Eu2ZnGe2OS6", "space_group": "P-42_1m", "property": "the gap and the moments in a hybrid functional", "method": {"name": "a hybrid functional, starting from the crystal as relaxed in r²SCAN", "program": "our DFT code", "settings": {"hybrid": "r2SCANh"}, "run_in": "r²SCANh", "as_run": ["Our DFT code calculated the crystal as relaxed in r²SCAN, with no atom moved and in its magnetic order, in r²SCANh, which has 10% exact exchange at every range, with the rest of exchange and correlation from r²SCAN."], "in_general": "Bands and any moments are made self-consistent in the hybrid from the ground state's magnetic order, with atoms held and without spin–orbit coupling. The less a crystal screens, the more exact exchange it needs. In our tests against 125 nonmagnetic solids' measured gaps, HSE06 was mostly nearer where PBE0 gave under 5 eV, which averaged 0.5 too wide. PBE0 was nearer above. Beyond 6.5 eV both fell short. Our DFT code gives the levels and the moments, and our own scripts find the band edges among them.", "caveats": ["With divalent europium a hybrid's gap can depend on the code. In HSE06, on the same structures of 18 such crystals, VASP's gap was 6 to about 75% narrower than that of our DFT code, with a median of 13%. The difference was mostly about 0.2 eV, so it matters most in narrow gaps. Our DFT code is probably nearer to HSE06's own result, since its all-electron and PAW gaps agreed within 3% in three such crystals, though no independent code has confirmed that."]}, "notes": ["Our DFT code calculated the crystal as relaxed in r²SCAN, with no atom moved and in its magnetic order, in r²SCANh, which has 10% exact exchange at every range, with the rest of exchange and correlation from r²SCAN."], "structure": {"cell": {"a": 9.369, "c": 6.147}, "sites": [["Eu", "4e", 0.8429, 0.6571, 0.0008], ["Ge", "4e", 0.8726, 0.3726, 0.5791], ["Zn", "2b", 0.5, 0.5, 0.5], ["S", "8f", 0.6742, 0.4371, 0.7492], ["S", "4e", 0.8657, 0.3657, 0.2279], ["O", "2c", 0, 0.5, 0.7006]], "relaxed_in": "r²SCAN", "starting_structure": "a measured one from the Crystallography Open Database"}, "values": {"band_gap_by_r²SCANh_in_eV": 1.13}, "notes_on_the_results": {"notes": ["Band gap (r²SCANh): 1.13 eV, indirect, from Z to Γ. Both edges belong to the majority spin. The least direct gap within one spin is 1.15 eV, at Γ. r²SCAN's own gap is 0.15 eV, and its least direct gap within one spin is 0.17 eV. With divalent europium this gap depends on the code: VASP's is usually narrower than our DFT code's.", "Moments in r²SCANh: Eu 6.85 (6.81 before) μB, with a net moment of 14.00 μB per formula unit."]}, "run_times": {"this_calculation": ["Our DFT code, r²SCANh single point (24 atoms, 16 k-points, spin-polarised): 1.8 min on 16 vCPUs (Intel Xeon).", "Our DFT code, r²SCANh single point with band energies, 2 runs (24 atoms, 16 k-points, spin-polarised): 2.1 min (bands at 2 k-points) and 2.3 min (bands at 3 k-points) on 16 vCPUs.", "Together these used 99 vCPU-minutes."]}}